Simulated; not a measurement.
{"subject": "cubic BN with Be on 3.12% of the B sites (2.7×10²¹ cm⁻³)", "series": ["Dopants on 3.12% of the B sites of cubic BN (2.7×10²¹ cm⁻³)", "Be on B in cubic BN"], "host": {"name": "cubic BN", "space_group": "F-43m", "conventional_vectors_ang": {"a": [3.61, 0.0, 0.0], "b": [0.0, 3.61, 0.0], "c": [0.0, 0.0, 3.61]}, "about": "Its lattice was relaxed beforehand in our DFT code, with r²SCAN.", "conduction_edge_at": "X", "valence_edge_at": "Γ"}, "cell": {"about": "One neutral dopant in a periodic cell with the undoped lattice, so the dopants form an ordered array, all of them substitutional, with no pairs, clusters or compensating defects. It doesn't show whether so much can be dissolved, or how much of it would be active in a real sample. In particular, one neutral dopant can't form a negative DX centre by taking another's electron.", "formula": "B31N32Be", "nearest_dopants_apart_ang": 7.2, "vectors_ang": [[7.219, 0.0, 0.0], [0.0, 7.219, 0.0], [0.0, 0.0, 7.219]]}, "structure": {"method": "r²SCAN in VASP 6.6.1 (our patched build), on a k-mesh of 4×4×4, shifted off Γ, with our own optimiser. PBEsol first relaxed 6 starts with no symmetry in a cell of 64 atoms: the dopant on its site, with its neighbours moved out or in, with a bond broken in either of two ways, and shaken. r²SCAN then relaxed the lowest few there, each with the symmetry that it nearly had, and the best once more with no symmetry and a bond stretched. A form with less symmetry is taken only if it's lower by about 0.03 eV. In r²SCAN, a dopant whose valence differs from the replaced atom's began with a moment, and unless one is given lost it, or was lower without it. A hybrid's own relaxation, which wasn't run, might trap a carrier that this leaves free.", "site": "B site, beside 4 N", "point_group": "-43m", "keeps_the_site's_symmetry": true, "dopant's_move_ang": 0.0, "bonds_ang": ["N 1.648", "N 1.648", "N 1.648", "N 1.648"], "the_replaced_atom's_bonds_ang": ["N 1.563", "N 1.563", "N 1.563", "N 1.563"], "atoms_near_the_dopant_ang": ["Be 0.000 0.000 0.000", "N 0.951 -0.951 -0.951", "N 0.951 0.951 0.951", "N -0.951 -0.951 0.951", "N -0.951 0.951 -0.951", "B 0.015 1.803 1.803", "B -0.015 1.803 -1.803", "B -0.015 -1.803 1.803", "B 0.015 -1.803 -1.803", "B 1.803 0.015 1.803", "B 1.803 -0.015 -1.803", "B 1.803 1.803 0.015", "B 1.803 -1.803 -0.015", "B -1.803 -0.015 1.803", "B -1.803 0.015 -1.803", "B -1.803 1.803 -0.015", "B -1.803 -1.803 0.015", "N 0.901 -0.901 2.707", "N 0.901 0.901 -2.707", "N 0.901 2.707 -0.901", "N 0.901 -2.707 0.901", "N 2.707 -0.901 0.901", "N 2.707 0.901 -0.901", "N -2.707 -0.901 -0.901", "N -2.707 0.901 0.901", "N -0.901 -0.901 -2.707", "N -0.901 0.901 2.707", "N -0.901 2.707 0.901", "N -0.901 -2.707 -0.901"]}, "lattice_strain": {"method": "r²SCAN in VASP 6.6.1 (our patched build): the doped cell's stress, less the undoped cell's and corrected for the plane waves' cutoff and the forces left on its atoms, over the host's stiffness. This is the strain that would free the cell, to first order, averaged over the dopant's orientations. It includes the free carriers' own effect. The bands below are at the undoped lattice, and the gap's further change is the undoped host's under this strain, in r²SCAN.", "known_error": "Against measured lattices, for 17 dopants in Si, Ge, diamond, GaAs, GaSb and two oxides, the median error in the strain over the dopants' density was 0.25 Å³, or 9%, with every sign right, which passed our check. In those oxides, Nb's in SrTiO₃ was 1% too large, and Sn's in In₂O₃ 37% too small. It has no layered host.", "mean_linear_strain_percent": 0.225, "linear_strain_over_the_dopants'_density_ang3": 0.85, "gap's_further_change_eV": -0.009}, "bands": {"method": "Each method is a self-consistent run in VASP 6.6.1 (our patched build) on the structure above, with a Gaussian smearing of 0.08 eV and no spin–orbit coupling. Our own script unfolds its orbitals by projecting them on the host's Bloch states. A doped cell's band edge is where most of the weight of the host's edge state has gone, so the dopant's own states may lie in the gap beyond it. Where the dopant splits degenerate states, an edge or valley is the mean of those that fold onto one k-point of the cell. Changes are from the same cell with no dopant, and an edge's own shift is against the mean potential at the cores of the host's atoms beyond the dopant's neighbours. A share on an atom is that of the weight within all the atoms' spheres. Carriers count as free where over half of their orbital (or 35%, if that gives a whole number of them) lies on the host's few states nearest the edge, or nearly all on its nearest dozen, and the edge itself holds some. Two filled orbitals that share one such state evenly count as one. The plane waves reach 430 eV, with the PAW files B_GW, Be_GW and N_GW. The undoped host's Fermi surface for that many carriers comes from fine k-meshes of its primitive cell, in the same method, at 0 K, and gives the rigid bands' values. The unfolded band's shift and slope at 4 pairs of k-points then give the values with the dopant, and those with the same carriers in a uniform background in its place. Those points lie away from the array's Bragg planes, on HSE06's surface for the nearest of 0.5, 1, 2 or 3 carriers in the cell. An ordered array also slows an orbital just by mixing in the host's states that it folds nearby, as a random alloy wouldn't. So the slope is divided by that which the same mixture of up to 14 of the nearest would have in the rigid bands. The Fermi level and the edges keep the array's repulsion between those states, except among nearly level ones, whose mean is taken. The optical mass is ne²/ε₀ωp², with ωp unscreened, so a measured plasma edge lies lower by about √ε∞. It has no enhancement by phonons. None of these functionals has the carriers' dynamical screening, which narrows a real doped crystal's gap, and only the hybrid has part of their exchange.", "known_error": "The masses missed our check against measured plasma energies: for 10 pairs of host and dopant, HSE06's median error was 32%, and the meta-GGAs' 19 to 34%. In HSE06, Mo in In₂O₃ got no mass, and counts as a miss. P in Ge was within 1%, Sn in In₂O₃ about 10% too light, C in GaAs 45% too heavy, and Nb in SrTiO₃ 65% too light. Two labs' masses for Al in ZnO themselves differ by a factor of 1.8. The rise of the absorption edge, or of the Fermi level over the valence edge, missed our check: for 10 donors in oxides and GaN, HSE06's was always above the measured one, by a median of 0.24 eV, or 82%, and the meta-GGAs' by 0.23 to 0.29 eV. It had the right order in 39 of the 41 pairs of one lab's samples that differ by over 0.05 eV. The gap's narrowing by carriers missed our check: for Si in β-Ga₂O₃ and Zn in GaAs, HSE06 gave only about 12% of that inferred from measurements, and the meta-GGAs about 5%. In our tests on F in ZnO and Al in Si, a cutoff of 620 eV with finer grids moved the meta-GGAs' change of gap, Fermi level and mass by at most 1%. For Al in 54 atoms of Si, a finer k-mesh moved HSE06's by 3%, 1% and under 1%. The array's shape matters. For 147 dopants in two shapes of cell, scaled to one concentration, r²SCAN's change of gap differed by a median of 0.012 eV (28% of it), and for one in ten by over 0.04 eV, or more than its own size. Between two shapes of cell, for 120 donors and acceptors in r²SCAN, the dopant's effect on the Fermi level differed by a median of 0.006 eV (2% of its depth), and for one in ten by over 0.04 eV (9%). Its effect on the mass differed by under 4% of the mass for nine in ten.", "HSE06, a screened hybrid": {"k_mesh": "3×3×3, through Γ", "spin": "It was run without spin.", "outcome": "Each dopant gives 1 free hole to the host's valence band, or 2.7×10²¹ cm⁻³.", "undoped_gap_eV": 5.785, "gap_change_eV": -0.106, "conduction_edge": {"shift_eV": 0.113, "weight_kept_percent": 99, "on_the_dopant_percent": 1.4}, "valence_edge": {"shift_eV": 0.219, "weight_kept_percent": 96, "on_the_dopant_percent": 1.8}, "free_holes": {"with_the_dopant": {"fermi_level_below_the_valence_edge_eV": 0.314, "fermi_level_below_the_conduction_edge_eV": 5.993, "optical_mass_in_electron_masses": 0.717, "unscreened_plasma_energy_eV": 2.26}, "undoped_in_a_uniform_background": {"gap_change_eV": -0.022, "fermi_level_below_the_valence_edge_eV": 0.348, "optical_mass_in_electron_masses": 0.688, "unscreened_plasma_energy_eV": 2.31}, "undoped_with_rigid_bands": {"fermi_level_below_the_valence_edge_eV": 0.33, "optical_mass_in_electron_masses": 0.702, "unscreened_plasma_energy_eV": 2.29, "states_at_the_fermi_level_per_eV_cm3": 1.2e+22}}, "band_at_the_fermi_surface": {"slope_over_the_undoped_band's": 0.98, "at_each_pair_of_k_points": [1.0, 0.98, 0.97, 0.97], "with_only_the_seven_nearest_put_down_to_the_array": 0.95, "with_the_array's_own_slowing": 0.92, "weight_kept_percent": 89, "on_the_dopant_percent": 2.7, "mostly_in_its_shell": "p", "on_the_replaced_atom_when_undoped_percent": 0.5}}, "r²SCAN, a meta-GGA": {"k_mesh": "6×6×6, shifted off Γ", "spin": "It was run without spin.", "outcome": "Each dopant gives 1 free hole to the host's valence band, or 2.7×10²¹ cm⁻³.", "undoped_gap_eV": 4.99, "gap_change_eV": -0.026, "conduction_edge": {"shift_eV": 0.113, "weight_kept_percent": 99, "on_the_dopant_percent": 1.3}, "valence_edge": {"shift_eV": 0.14, "weight_kept_percent": 96, "on_the_dopant_percent": 1.8}, "free_holes": {"with_the_dopant": {"fermi_level_below_the_valence_edge_eV": 0.287, "fermi_level_below_the_conduction_edge_eV": 5.25, "optical_mass_in_electron_masses": 0.758, "unscreened_plasma_energy_eV": 2.2}, "undoped_in_a_uniform_background": {"gap_change_eV": 0.053, "fermi_level_below_the_valence_edge_eV": 0.319, "optical_mass_in_electron_masses": 0.724, "unscreened_plasma_energy_eV": 2.25}, "undoped_with_rigid_bands": {"fermi_level_below_the_valence_edge_eV": 0.32, "optical_mass_in_electron_masses": 0.721, "unscreened_plasma_energy_eV": 2.25, "states_at_the_fermi_level_per_eV_cm3": 1.3e+22}, "rigid_bands'_change_with_spin_orbit_coupling": {"fermi_level's_depth_eV": 0.007, "optical_mass_percent": 1}}, "band_at_the_fermi_surface": {"slope_over_the_undoped_band's": 0.95, "at_each_pair_of_k_points": [0.96, 0.95, 0.95, 0.95], "with_only_the_seven_nearest_put_down_to_the_array": 0.92, "with_the_array's_own_slowing": 0.89, "weight_kept_percent": 89, "on_the_dopant_percent": 2.7, "mostly_in_its_shell": "p", "on_the_replaced_atom_when_undoped_percent": 0.5}}, "TASK, a meta-GGA made for band gaps": {"k_mesh": "6×6×6, shifted off Γ", "spin": "It was run without spin.", "outcome": "Each dopant gives 1 free hole to the host's valence band, or 2.7×10²¹ cm⁻³.", "undoped_gap_eV": 5.444, "gap_change_eV": -0.016, "conduction_edge": {"shift_eV": 0.12, "weight_kept_percent": 99, "on_the_dopant_percent": 1.2}, "valence_edge": {"shift_eV": 0.136, "weight_kept_percent": 96, "on_the_dopant_percent": 1.5}, "free_holes": {"with_the_dopant": {"fermi_level_below_the_valence_edge_eV": 0.297, "fermi_level_below_the_conduction_edge_eV": 5.725, "optical_mass_in_electron_masses": 0.724, "unscreened_plasma_energy_eV": 2.25}, "undoped_in_a_uniform_background": {"gap_change_eV": 0.058, "fermi_level_below_the_valence_edge_eV": 0.327, "optical_mass_in_electron_masses": 0.692, "unscreened_plasma_energy_eV": 2.3}, "undoped_with_rigid_bands": {"fermi_level_below_the_valence_edge_eV": 0.329, "optical_mass_in_electron_masses": 0.689, "unscreened_plasma_energy_eV": 2.31, "states_at_the_fermi_level_per_eV_cm3": 1.2e+22}}, "band_at_the_fermi_surface": {"slope_over_the_undoped_band's": 0.95, "at_each_pair_of_k_points": [0.95, 0.95, 0.95, 0.95], "with_only_the_seven_nearest_put_down_to_the_array": 0.93, "with_the_array's_own_slowing": 0.9, "weight_kept_percent": 90, "on_the_dopant_percent": 2.3, "mostly_in_its_shell": "p", "on_the_replaced_atom_when_undoped_percent": 0.5}}, "LAK, a meta-GGA made for gaps and bonding": {"k_mesh": "6×6×6, shifted off Γ", "spin": "It was run without spin.", "outcome": "Each dopant gives 1 free hole to the host's valence band, or 2.7×10²¹ cm⁻³.", "undoped_gap_eV": 5.528, "gap_change_eV": -0.034, "conduction_edge": {"shift_eV": 0.11, "weight_kept_percent": 99, "on_the_dopant_percent": 1.3}, "valence_edge": {"shift_eV": 0.144, "weight_kept_percent": 96, "on_the_dopant_percent": 1.8}, "free_holes": {"with_the_dopant": {"fermi_level_below_the_valence_edge_eV": 0.293, "fermi_level_below_the_conduction_edge_eV": 5.787, "optical_mass_in_electron_masses": 0.751, "unscreened_plasma_energy_eV": 2.21}, "undoped_in_a_uniform_background": {"gap_change_eV": 0.054, "fermi_level_below_the_valence_edge_eV": 0.326, "optical_mass_in_electron_masses": 0.716, "unscreened_plasma_energy_eV": 2.26}, "undoped_with_rigid_bands": {"fermi_level_below_the_valence_edge_eV": 0.327, "optical_mass_in_electron_masses": 0.713, "unscreened_plasma_energy_eV": 2.27, "states_at_the_fermi_level_per_eV_cm3": 1.2e+22}}, "band_at_the_fermi_surface": {"slope_over_the_undoped_band's": 0.95, "at_each_pair_of_k_points": [0.96, 0.95, 0.95, 0.95], "with_only_the_seven_nearest_put_down_to_the_array": 0.92, "with_the_array's_own_slowing": 0.89, "weight_kept_percent": 89, "on_the_dopant_percent": 2.7, "mostly_in_its_shell": "p", "on_the_replaced_atom_when_undoped_percent": 0.5}}, "agreement": "The methods agree on the number of free carriers. At the undoped lattice the gap narrows in HSE06, r²SCAN, TASK and LAK. Against the rigid bands', the optical mass changes by no more than 8% in HSE06, r²SCAN, TASK and LAK."}, "run_times": ["PBEsol relaxation of a doped cell in VASP, 6 runs (64 atoms): 102 to 198 s each on 8 vCPUs (AMD EPYC, Intel Xeon).", "r²SCAN relaxation of a doped cell in VASP (64 atoms): 155 s on 8 vCPUs (AMD EPYC).", "r²SCAN relaxation of a doped cell in VASP (64 atoms): 1,433 s on 32 vCPUs (AMD EPYC).", "r²SCAN bands of the doped cell in VASP (64 atoms): 141 s on 16 vCPUs (AMD EPYC).", "r²SCAN stress of the doped cell in VASP (64 atoms): 320 s on 8 vCPUs (AMD EPYC).", "r²SCAN stress of the undoped cell in VASP (64 atoms): 207 s on 16 vCPUs (AMD EPYC).", "r²SCAN bands of the undoped cell in VASP (64 atoms): 149 s on 16 vCPUs (AMD EPYC).", "r²SCAN bands of the undoped cell with carriers in a uniform background in VASP (64 atoms): 220 s on 16 vCPUs (AMD EPYC).", "TASK bands of the doped cell in VASP (64 atoms): 171 s on 16 vCPUs (Intel Xeon).", "TASK bands of the undoped cell in VASP (64 atoms): 167 s on 16 vCPUs (Intel Xeon).", "TASK bands of the undoped cell with carriers in a uniform background in VASP (64 atoms): 167 s on 16 vCPUs (Intel Xeon).", "LAK bands of the doped cell in VASP (64 atoms): 224 s on 16 vCPUs (AMD EPYC).", "LAK bands of the undoped cell in VASP (64 atoms): 149 s on 16 vCPUs (AMD EPYC).", "LAK bands of the undoped cell with carriers in a uniform background in VASP (64 atoms): 204 s on 16 vCPUs (AMD EPYC).", "HSE06 bands of the doped cell in VASP (64 atoms): 1,149 s on 32 vCPUs (Intel Xeon).", "HSE06 bands of the undoped cell in VASP (64 atoms): 1,611 s on 32 vCPUs (AMD EPYC).", "HSE06 bands of the undoped cell with carriers in a uniform background in VASP (64 atoms): 2,093 s on 32 vCPUs (AMD EPYC)."]}